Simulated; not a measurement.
{"title": "Selective deposition: the packing of a layer of SiMe₂Cl₂ [dichlorodimethylsilane] on amorphous Al₂O₃ with 7.2 OH per nm²", "series": [{"series": "Selective deposition: a layer of SiMe₂Cl₂ [dichlorodimethylsilane] on each surface", "what_changes": "the surface"}, {"series": "Selective deposition: a layer of each inhibitor on amorphous Al₂O₃ with 7.2 OH per nm²", "what_changes": "the inhibitor"}], "layer": "a layer of SiC₂H₆Cl from SiMe₂Cl₂, held by Si–O bonds, in place of some of the face's H", "equation": "SiMe₂Cl₂ + H* → SiC₂H₆Cl* + HCl", "notation": "A star marks what is bound to the surface.", "method": {"slab": "The slab was cut from a glass that the learned potential PET-MAD-S 1.6 quenched from the melt, and that r²SCAN+rVV10 relaxed to zero stress. Its lower part is held, and carries three split water molecules. That potential placed the water, and annealed the slab, and r²SCAN+rVV10 then chose among several forms. For this record DFT relaxed all but the 52 held atoms of the slab's 111 (Al₃₆H₁₄O₆₁), in a periodic cell of 10.36 by 10.70 Å at 90° (1.11 nm²) that is 27.5 Å high.", "dft": "Plane-wave PAW DFT, with a cutoff of 540 eV (around which the plane waves fade out), the Γ point alone, Gaussian smearing of 0.01 eV and a dipole correction. Each gas is one molecule in a box, at the same cutoff. Structures were converged on r²SCAN+rVV10's own forces, nearly always to 0.04 eV/Å, and to 0.1 unless a doubt says otherwise, by our optimiser, in which a learned potential only chooses the next point. Each energy is then a single point with a search for lower electronic states, magnetic ones included. The values in HSE06-D3(BJ), optB88-vdW, rev-vdW-DF2 and ωB97M-V are such single points on r²SCAN+rVV10's structures, and not those methods' own minima or saddles.", "form": "Its form is the product of a first reaction on the clean face: exchange of its Cl with the face's O–H. Our rule on r²SCAN+rVV10's rates picked it as the likeliest to last, of the forms that were calculated.", "search": "Molecules were added one at a time, from 405 starts in all, which the potential PET-MAD (PET-MAD-S 1.6, learned from r²SCAN without spin), with D3(BJ) added, relaxed and ranked. In that search each took the lowest site that was left, and the earlier ones kept theirs, though DFT may have preferred other sites at each coverage. The best were also annealed from 450 K with a second learned potential. At each listed coverage DFT took a few steps from the best few of each search, and relaxed the lowest. A lower packing may exist.", "lower_forms": "In r²SCAN+rVV10, the search for a precursor's reactions on this layer found the cell with 3 molecules 0.05 eV lower and the layer with a hole 0.13 eV lower. DFT relaxed each such form, in which molecules or protons have moved. The energies below are the lowest forms', but the structures, their other properties and the run times are the first search's."}, "known_errors": ["This method's transition states missed our check against measurements: r²SCAN+rVV10 put 18 of 19, mostly of small molecules on silicon and metals, lower against the gas than experiments do, and was off by 0.38 eV on average (76% of their mean size, or 3.7 decades in a rate at 250 °C), and rev-vdW-DF2 by 0.30 eV (59%). A second check judged r²SCAN+rVV10's mean errors by pass marks that we fixed beforehand. Its measurements are mostly of small molecules, and its desorptions mostly of weakly bound ones, near 200 K. The 55 free-energy barriers to desorption from metals were 22% off, mostly too high, which passes, but is no better than guessing one value for all (rev-vdW-DF2 was 30% off, mostly too low, and misses). Without Au and Ag r²SCAN+rVV10's error is 32%, which would miss. The 31 on bare oxides and graphite were 18% off, which passes (rev-vdW-DF2 was 29% off, and misses). The 20 prefactors of desorption were 1.5 decades off, mostly too high, which only just passes, but is no better than guessing one value for all. The 16 free-energy barriers to a first reaction on metals were 26% off, mostly too low, which misses (rev-vdW-DF2 was 26% off, mostly too low, and misses). The 14 free-energy barriers to a layer's decomposition on metals were 51% off, mostly too high, which misses, and is no better than guessing one value for all (rev-vdW-DF2 was 50% off, and misses). The worst was four times too high, in a perfect layer that left its fragments no free site, and 3 more layers gave no value. The 10 chances that a precursor reacts at a collision were 4.2 decades off, too high in 8, which misses, and is no better than guessing one value for all (rev-vdW-DF2 was 4.0 decades off, too high in 8, and misses). About half of those references are our estimates from the dose that saturates a face, whereas the calculation is for its best site. The 12 chances that H₂ or CH₄ reacts at a collision with a metal were 1.6 decades off, too high in 12, which passes (rev-vdW-DF2 was 1.0 decades off, too high in 10, and passes). The 43 full layers' densities were 27% off, which misses. On metals the outcome was right for 42 of 43 molecules that react on heating, and 18 of 27 that leave whole, which misses. Another 5 of its slowest cases hadn't ended. No rate was checked for a precursor of Mo, Ru or Hf, on a native oxide, or for any precursor on a layer.", "Of 30 random early layers that were searched again, twice as hard and from another seed, 28 (nine on conductors) were compared in r²SCAN+rVV10, as the other two had since been given another form. The full layer's count changed in 10 (36%), by one molecule in seven and by two in three, so its density is rough. At the same coverage the mean energy of adding moved by 0.05 eV on average (4% of its mean size), either way. The first molecule's moved by over 0.1 eV in five, and by 0.69 eV (32%) at most.", "This is one patch of 1.1 nm² of one glass, whose sites differ from each other and from other patches'.", "Every molecule takes one form, that of the first on the clean face, and counts only if it lies about as close to the face as that. Later reactions, such as further bonds to the face or cross-links, are left out, as are the barriers to adding each molecule. The cell holds a whole number of molecules, so the density comes in steps of 0.90 per nm². A real layer has disorder and gaps that so small a cell can't show.", "Energies are electronic ones, extrapolated to no smearing, with no zero-point, thermal or entropy terms and no spin–orbit coupling. They hold for this slab and coverage, and the slab's size wasn't varied for this case.", "These are calculated steps on ideal slabs, and no forecast of whether or where a film grows, even where the methods agree. A rule that we built on such steps called 22 of 50 published cases of selective deposition rightly (44%), where always saying “no selectivity” gets 25.", "The Al₂O₃ slab isn't in its lowest form. The values here count from the slab as it was prepared, unless they say otherwise."], "coverages": {"about": "An energy of adding is the equation's, for each molecule that was added since the row before, and is negative where that is favourable. Heights are those of each molecule's top atom above the clean face's four highest heavy atoms. The hidden share and the widest opening (a circle's diameter) are of the molecules' van der Waals spheres, seen from straight above. The spacing is the mean distance to the nearest molecule's foot. Charges are Bader's, for each molecule's largest fragment. All but the energies are r²SCAN+rVV10's.", "in_order": [{"molecules": 0, "per_nm2": 0.0, "protons_on_the_face": {"O–H": 8}, "dipole_e_Å": -0.24, "levels_from_the_vacuum_eV": {"highest_filled": -6.72, "lowest_empty": -2.13}}, {"molecules": 1, "per_nm2": 0.9, "energy_of_adding_eV": {"r²SCAN+rVV10": -0.74, "rev-vdW-DF2": -0.65, "optB88-vdW": -0.8, "HSE06-D3(BJ)": -0.8, "ωB97M-V": -0.78}, "bonds_to_the_face": {"Si–O": {"for_each_molecule": 1.0, "mean_Å": 1.6}}, "heights_Å": [3.4], "spacing_Å": 10.4, "hidden_share": 0.26, "widest_opening_Å": 8.0, "charge_e": 0.83, "protons_on_the_face": {"O–H": 7}, "dipole_e_Å": -0.37, "levels_from_the_vacuum_eV": {"highest_filled": -6.96, "lowest_empty": -2.33}}, {"molecules": 2, "per_nm2": 1.8, "bonds_to_the_face": {"Si–O": {"for_each_molecule": 1.0, "mean_Å": 1.59}}, "heights_Å": [3.5, 3.7], "spacing_Å": 5.5, "hidden_share": 0.51, "widest_opening_Å": 4.7, "charge_e": 0.82, "protons_on_the_face": {"O–H": 6}, "dipole_e_Å": -0.11, "levels_from_the_vacuum_eV": {"highest_filled": -6.59, "lowest_empty": -1.89}}, {"molecules": 3, "per_nm2": 2.7, "bonds_to_the_face": {"Si–O": {"for_each_molecule": 1.0, "mean_Å": 1.61}}, "heights_Å": [3.7, 3.7, 4.0], "spacing_Å": 4.9, "hidden_share": 0.79, "widest_opening_Å": 3.5, "charge_e": 0.82, "protons_on_the_face": {"O–H": 5}, "dipole_e_Å": -0.49, "levels_from_the_vacuum_eV": {"highest_filled": -6.99, "lowest_empty": -2.52}}, {"molecules": 4, "per_nm2": 3.6, "is": "the full layer", "bonds_to_the_face": {"Si–O": {"for_each_molecule": 1.0, "mean_Å": 1.61}}, "heights_Å": [2.8, 3.7, 3.9, 4.0], "spacing_Å": 4.7, "hidden_share": 0.96, "widest_opening_Å": 0.9, "charge_e": 0.83, "protons_on_the_face": {"O–H": 4}, "dipole_e_Å": -0.34, "levels_from_the_vacuum_eV": {"highest_filled": -6.78, "lowest_empty": -2.26}}, {"molecules": 5, "per_nm2": 4.5, "is": "one more than the full layer", "bonds_to_the_face": {"Si–O": {"for_each_molecule": 1.0, "mean_Å": 1.63}, "Cl–Al": {"for_each_molecule": 0.2, "mean_Å": 2.77}}, "heights_Å": [2.4, 3.4, 3.5, 4.0, 5.1], "spacing_Å": 3.6, "hidden_share": 0.98, "widest_opening_Å": 0.6, "charge_e": 0.83, "protons_on_the_face": {"O–H": 3}, "dipole_e_Å": -0.35, "levels_from_the_vacuum_eV": {"highest_filled": -6.69, "lowest_empty": -2.36}}]}, "full_layer": {"criterion": "By our own criterion the layer is full once further molecules would each gain over 1.0 eV less than the first, on average. That is, roughly and within bounds of our own, how much more weakly a molecule could bind and still be taken up and stay at 200 °C.", "molecules": 4, "per_nm2": 3.6, "count_by_each_method_among_the_listed_coverages": {"r²SCAN+rVV10": 4, "rev-vdW-DF2": 4, "optB88-vdW": 4, "HSE06-D3(BJ)": 4, "ωB97M-V": 4}}, "values": [{"quantity": "the energy of adding the first molecule", "eV": {"r²SCAN+rVV10": -0.74, "rev-vdW-DF2": -0.65, "optB88-vdW": -0.8, "HSE06-D3(BJ)": -0.8, "ωB97M-V": -0.78}, "agreement": "The slab's 5 methods with dispersion agree on the sign, and span 0.15 eV, or 20% of r²SCAN+rVV10's value."}, {"quantity": "the mean energy of adding a molecule, up to the full layer", "eV": {"r²SCAN+rVV10": -0.44, "rev-vdW-DF2": -0.36, "optB88-vdW": -0.56, "HSE06-D3(BJ)": -0.54, "ωB97M-V": -0.55}, "agreement": "The slab's 5 methods with dispersion agree on the sign, and span 0.20 eV, or 45% of r²SCAN+rVV10's value."}], "structure": {"about": "The full layer as r²SCAN+rVV10 relaxed it, in Å, without the hydrogens on carbon. The vacuum lies along +z.", "cell_in_the_plane": [[10.36, 0.0], [-0.07, 10.7]], "molecules": ["Si 3.82 8.28 18.03; C 2.94 8.24 19.66; C 5.06 6.90 17.88; Cl 4.94 10.07 18.09", "Si 8.92 9.33 18.59; C 10.12 10.57 19.24; C 7.67 8.75 19.83; Cl 10.17 7.61 18.39", "Si 11.21 3.34 18.42; C 10.28 4.06 19.86; C 12.49 2.20 19.12; Cl 12.28 4.99 17.62", "Si 6.84 2.63 17.74; C 7.47 4.35 18.03; C 5.03 2.76 17.43; Cl 7.12 1.64 19.55"], "atoms_of_the_face_that_they_are_bonded_to": "O 7.67 1.79 16.57; O 8.34 9.71 17.15; O 10.31 2.71 17.26; O 2.90 8.44 16.74"}, "run_times": ["search for a layer's packing with the learned potential PET-MAD and D3(BJ), 5 runs (121 to 161 atoms): 304 to 488 s each on 32 vCPUs (AMD EPYC, Intel Xeon).", "r²SCAN+rVV10 relaxation, with the learned potential PET-MAD choosing the steps, 3 runs (111 to 138 atoms): 19 to 91 s each on 16 vCPUs (AMD EPYC, Intel Xeon).", "r²SCAN+rVV10 single point, with a search for lower electronic states, 8 runs (111 to 156 atoms): 33 to 230 s each on 16 vCPUs (AMD EPYC, Intel Xeon).", "anneals by molecular dynamics, and relaxations with a learned potential, and not DFT, 5 runs (120 to 156 atoms): 108 to 151 s each on one shared H100.", "r²SCAN+rVV10 start of a relaxation, with the learned potential PET-MAD choosing the steps, 25 runs (120 to 156 atoms): 29 to 374 s each on 16 vCPUs (AMD EPYC, Intel Xeon).", "r²SCAN+rVV10 relaxation of a molecule in the DFT code, with the learned potential PET-MAD choosing the steps, 2 runs (2 to 11 atoms): 37 to 74 s each on 8 vCPUs (Intel Xeon).", "r²SCAN+rVV10 single point of a molecule in the DFT code, with a search for lower electronic states, 2 runs (2 to 11 atoms): 46 to 52 s each on 8 vCPUs (Intel Xeon).", "search for a layer's weakest molecule with the learned potential PET-MAD and D3(BJ) (151 atoms): 141 s on 16 vCPUs (Intel Xeon).", "rev-vdW-DF2 single point, with a search for lower electronic states, 7 runs (111 to 156 atoms): 27 to 122 s each on 16 vCPUs (AMD EPYC, Intel Xeon).", "optB88-vdW single point, with a search for lower electronic states, 7 runs (111 to 156 atoms): 27 to 126 s each on 16 vCPUs (AMD EPYC, Intel Xeon).", "HSE06-D3(BJ) single point, with a search for lower electronic states (111 atoms): 15 s on one H200.", "ωB97M-V single point, with a search for lower electronic states (111 atoms): 19 s on one H200.", "HSE06-D3(BJ) single point, with a search for lower electronic states, 6 runs (120 to 156 atoms): 127 to 580 s each on 16 vCPUs (AMD EPYC, Intel Xeon).", "ωB97M-V single point, with a search for lower electronic states, 6 runs (120 to 156 atoms): 271 to 1,141 s each on 16 vCPUs (AMD EPYC, Intel Xeon).", "rev-vdW-DF2 single point of a molecule in the DFT code, with a search for lower electronic states, 2 runs (2 to 11 atoms): 28 to 67 s each on 8 vCPUs (Intel Xeon).", "optB88-vdW single point of a molecule in the DFT code, with a search for lower electronic states, 2 runs (2 to 11 atoms): 28 to 37 s each on 8 vCPUs (Intel Xeon).", "HSE06-D3(BJ) single point of a molecule in the DFT code, with a search for lower electronic states, 2 runs (2 to 11 atoms): 27 to 89 s each on 8 vCPUs (Intel Xeon).", "ωB97M-V single point of a molecule in the DFT code, with a search for lower electronic states, 2 runs (2 to 11 atoms): 92 to 314 s each on 8 vCPUs (Intel Xeon)."]}